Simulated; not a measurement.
{"material": "amorphous SiO₂/largely crystalline HfO₂ with an oxide layer of 75% C and 25% Dy", "family": "dipole layers between amorphous silica and largely crystalline hafnia", "design": {"dopant": "Dy", "codopant": "C", "share": 75}, "added_cations_1e14_per_cm2": {"C": 5.44, "Dy": 1.81}, "method": "Learned potentials made this structure. NEP89 quenched the two films, and PET-MAD relaxed them, and then, with every mass set to 25 u, melted the middle of the stack at 5000 K, held it at 3200 K for 4.5 ps, cooled it to 1400 K in 9 ps and then to 100 K, and relaxed it. r²SCAN in our DFT code at 500 eV (PAW, Γ point, dipole correction) then relaxed it for up to 12 steps, towards 0.12 eV/Å. Atoms tagged 0 stayed where the potentials put them, and those tagged 2 moved as one body. The undoped stacks' and crystalline oxides' values were calculated beforehand in our DFT code, with the same PAW files. A threshold shift is the vacuum step of a blank, which is the same stack with a layer of HfO₂, less this stack's. The learned potential is poor for open 4f shells, so it melted Y in place of Dy, and only the DFT relaxation tells the two apart. There Dy is trivalent, with its 4f electrons held in the core, so their levels are left out of the gap. In trials with C alone, no chain of bonds joined the silica to the hafnia in 12 of 16 cells. The shift of such a cell is that of two separate faces with the oxide between them, and not of a bonded gate stack. About half of the carbon was free CO₂.", "check_against_measurements": "This method missed its check: for six elements, differences between mean shifts were 0.32 V off, where 0.25 was allowed and predicting no change gives 0.44. That supports a large change's direction, and not its size. The other quantities are unchecked. No measured shift was compared for C. Measured with Dy alone, in other stacks: about −0.25 V from a 1 nm cap, of which an unknown share reached the interface (Van Elshocht et al., Journal of Vacuum Science and Technology B 27, 209, 2009).", "limits": "There is no silicon channel, gate metal or fixed charge, and the layer was put at the interface by hand. The potentials have no explicit long-range electrostatics. PET-MAD's energies favour large dipoles more than r²SCAN's do, so it probably exaggerates differences between layers. The slab's free faces can set its gap. The melt's height is fixed by an assumed volume for each oxide, which the added thickness mostly repeats.", "note": "This is one small glass. Its step scatters from glass to glass by 0.6 to 1.2 V, depending on the layer, so only the mean of many is a prediction. A state's shares are as our DFT code divides it among the atoms, and another division would give other shares.", "caution": "Some of these results are doubtful; see the notes after them.", "zero_of_the_shifts": "The blank only adds HfO₂ to HfO₂, which should shift nothing, yet its vacuum step lies 0.26 ± 0.05 V from that of the stack with no layer, for an unknown cause. So the zero of these shifts is unsure by about that much, and those from the blank were mostly more negative than the measured ones.", "r2SCAN": {"vacuum_step_hafnia_less_silica_eV": -1.081, "slab_gap_eV": 3.702, "highest_filled_state_shares": {"Si": 0.01, "O": 0.96, "Hf": 0.0, "C": 0.03, "Dy": 0.0}, "lowest_empty_state_shares": {"Si": 0.0, "O": 0.4, "Hf": 0.59, "C": 0.0, "Dy": 0.0}, "threshold_shift_V": -0.546, "largest_force_left_eV_per_angstrom": 0.118, "dopants": {"C": {"effective_coordination_number": 2.24, "oxygen_bond_angstrom": 1.198, "share_of_its_oxygens_on_Si": 0.07, "share_of_its_oxygens_on_Hf": 0.21}, "Dy": {"effective_coordination_number": 5.62, "oxygen_bond_angstrom": 2.279, "share_of_its_oxygens_on_Si": 0.1, "share_of_its_oxygens_on_Hf": 0.4}}, "Si_O_Si_bridges": 47, "oxygens_on_one_Si": 2, "O_O_bonds": 0}, "structure_from_the_learned_potentials": {"cell_angstrom": [10.5, 10.5, 30.0], "elements": "Si Si O O Si O O Si O Si Si Si O O O O Si Si O O O O Si O O O O O Si O Si O O O O O Si O Si O Si O O O O O O O O O Si O Si Si Si Si O Si O O O O O Si Si O O O O O O Si O O O O O O Hf O O O O O Hf O O Hf O Hf O O Hf O O O Hf Hf O Hf Hf O O Hf O O O O Hf Hf O Hf Hf Hf O O O O Hf O O O O O O O Hf O Hf Hf O O Hf O O O O Hf Hf Hf O Hf O O O C Dy C O O C O Dy O O C O O C O O O O O O C O", "tags": "10011110111001011101001010100101101010011100011111101000111000010011101011221221211222222111112112122221121222212121111222111111212221212121112211111111111111111111111", "positions_angstrom": [[7.289, 4.123, 12.044], [10.06, 7.42, 6.255], [2.42, 7.739, 7.394], [3.751, 8.067, 9.674], [0.288, 0.104, 13.453], [0.584, 3.511, 9.332], [6.157, 5.846, 9.878], [6.4, 3.985, 6.802], [5.612, 10.336, 10.657], [2.343, 1.588, 11.866], [8.681, 1.707, 12.038], [7.18, 6.887, 5.949], [9.618, 8.591, 7.307], [3.901, 1.263, 12.12], [2.889, 2.609, 8.318], [0.635, 9.259, 9.669], [0.559, 3.562, 10.94], [7.453, 4.952, 9.429], [6.654, 5.325, 5.859], [0.186, 5.063, 11.396], [2.307, 5.9, 5.598], [6.117, 7.909, 5.218], [5.012, 5.268, 10.907], [0.992, 3.598, 6.792], [4.151, 4.267, 9.969], [8.722, 7.001, 5.389], [9.716, 7.535, 11.281], [6.251, 1.048, 8.365], [8.091, 9.01, 7.672], [5.724, 4.521, 12.179], [3.432, 8.661, 8.244], [1.95, 0.76, 10.533], [1.466, 1.19, 13.163], [0.709, 1.144, 8.239], [7.478, 3.711, 10.476], [4.889, 4.062, 7.371], [9.371, 5.976, 11.169], [2.571, 5.163, 8.072], [4.986, 8.916, 5.843], [1.807, 7.532, 11.322], [1.496, 0.056, 9.16], [0.458, 9.494, 12.312], [0.806, 8.001, 5.351], [0.138, 6.085, 7.016], [6.625, 2.439, 6.22], [5.725, 10.394, 13.36], [7.878, 1.018, 10.797], [8.244, 5.453, 12.253], [9.29, 0.729, 13.179], [8.795, 5.808, 9.658], [3.386, 7.783, 11.204], [2.778, 10.134, 8.236], [0.512, 8.478, 11.107], [1.266, 2.675, 8.126], [3.678, 4.028, 8.438], [6.469, 0.862, 6.741], [4.153, 6.432, 11.612], [4.772, 10.389, 12.046], [7.749, 2.803, 12.839], [7.447, 4.266, 8.001], [7.717, 10.283, 6.684], [4.834, 8.659, 7.45], [3.55, 8.438, 5.157], [6.873, 0.286, 9.734], [1.484, 5.181, 6.846], [7.299, 7.582, 7.434], [1.998, 3.149, 11.571], [7.744, 9.522, 9.168], [0.496, 9.986, 14.904], [5.354, 0.035, 5.816], [3.825, 9.061, 12.086], [2.321, 7.546, 5.779], [1.343, 0.674, 17.324], [7.83, 9.6, 16.598], [3.691, 4.411, 24.792], [6.136, 7.906, 24.84], [7.935, 2.708, 19.191], [6.456, 6.154, 23.028], [7.573, 0.906, 23.308], [2.852, 9.674, 19.005], [3.735, 6.15, 22.832], [7.849, 0.989, 21.173], [0.172, 6.091, 19.093], [8.99, 9.653, 22.831], [7.574, 4.405, 23.314], [8.944, 7.906, 24.789], [3.69, 0.906, 24.783], [2.324, 7.903, 23.31], [6.131, 0.901, 24.833], [1.364, 4.418, 19.532], [5.112, 8.083, 20.602], [10.365, 4.401, 15.506], [9.246, 9.659, 20.718], [7.941, 6.073, 19.174], [8.938, 0.908, 24.784], [7.468, 6.294, 15.178], [1.307, 7.82, 19.242], [10.238, 6.153, 24.417], [10.365, 0.916, 20.865], [2.325, 4.405, 23.314], [4.989, 9.652, 24.411], [6.455, 2.656, 23.026], [1.21, 9.654, 23.03], [6.584, 4.392, 19.62], [2.657, 2.697, 19.223], [6.135, 4.401, 24.843], [10.416, 4.418, 20.995], [8.983, 2.659, 22.832], [4.987, 6.152, 24.419], [2.321, 0.906, 23.312], [3.734, 2.662, 22.833], [9.305, 6.157, 20.699], [7.576, 7.903, 23.313], [4.005, 2.633, 20.674], [1.206, 6.153, 23.023], [0.166, 2.743, 19.121], [2.58, 7.923, 21.111], [10.369, 7.912, 20.817], [9.3, 2.665, 20.711], [8.942, 4.411, 24.789], [3.738, 9.651, 22.827], [1.204, 2.654, 23.022], [2.586, 0.89, 21.125], [7.849, 7.796, 21.171], [2.615, 4.426, 21.157], [0.043, 9.693, 19.082], [1.31, 1.031, 19.311], [6.175, 0.209, 17.622], [10.237, 9.653, 24.419], [3.993, 6.176, 20.662], [0.886, 7.902, 24.839], [0.88, 0.906, 24.841], [4.986, 2.654, 24.418], [5.115, 4.402, 21.026], [0.885, 4.402, 24.84], [7.857, 4.402, 21.191], [3.694, 7.904, 24.782], [3.81, 9.648, 20.757], [10.236, 2.654, 24.416], [6.712, 7.704, 19.426], [5.113, 0.72, 20.63], [6.705, 1.072, 19.439], [6.46, 9.652, 23.02], [8.984, 6.156, 22.831], [9.056, 1.643, 16.334], [5.306, 0.421, 14.595], [10.112, 9.734, 16.813], [8.27, 2.501, 16.302], [3.688, 7.563, 15.685], [9.95, 2.501, 11.425], [8.433, 6.846, 15.471], [6.166, 8.486, 17.562], [2.852, 9.784, 16.711], [5.446, 6.05, 19.168], [4.244, 10.358, 15.082], [6.751, 9.608, 17.235], [1.307, 8.28, 17.264], [7.699, 9.636, 19.402], [3.077, 6.721, 15.162], [7.542, 3.394, 16.308], [5.972, 1.294, 15.087], [2.465, 5.895, 14.643], [2.659, 6.147, 19.186], [5.447, 2.733, 19.176], [1.541, 4.4, 17.101], [0.705, 4.397, 16.29], [9.423, 7.384, 15.772]]}, "structure_after_r2SCAN": {"cell_angstrom": [10.5, 10.5, 30.0], "elements": "Si Si O O Si O O Si O Si Si Si O O O O Si Si O O O O Si O O O O O Si O Si O O O O O Si O Si O Si O O O O O O O O O Si O Si Si Si Si O Si O O O O O Si Si O O O O O O Si O O O O O O Hf O O O O O Hf O O Hf O Hf O O Hf O O O Hf Hf O Hf Hf O O Hf O O O O Hf Hf O Hf Hf Hf O O O O Hf O O O O O O O Hf O Hf Hf O O Hf O O O O Hf Hf Hf O Hf O O O C Dy C O O C O Dy O O C O O C O O O O O O C O", "tags": "10011110111001011101001010100101101010011100011111101000111000010011101011221221211222222111112112122221121222212121111222111111212221212121112211111111111111111111111", "positions_angstrom": [[7.308, 4.143, 12.043], [10.06, 7.42, 6.255], [2.42, 7.739, 7.394], [3.774, 8.072, 9.666], [0.325, 0.164, 13.392], [0.582, 3.53, 9.315], [6.167, 5.849, 9.866], [6.4, 3.985, 6.802], [5.681, 10.344, 10.706], [2.367, 1.651, 11.806], [8.708, 1.744, 11.994], [7.18, 6.887, 5.949], [9.618, 8.591, 7.307], [3.92, 1.315, 12.015], [2.889, 2.609, 8.318], [0.648, 9.268, 9.687], [0.575, 3.61, 10.92], [7.47, 4.971, 9.422], [6.654, 5.325, 5.859], [0.199, 5.104, 11.376], [2.307, 5.9, 5.598], [6.117, 7.909, 5.218], [5.026, 5.275, 10.899], [0.992, 3.598, 6.792], [4.159, 4.276, 9.963], [8.722, 7.001, 5.389], [9.735, 7.563, 11.302], [6.251, 1.048, 8.365], [8.091, 9.01, 7.672], [5.742, 4.52, 12.159], [3.432, 8.661, 8.244], [1.933, 0.801, 10.507], [1.488, 1.252, 13.099], [0.709, 1.144, 8.239], [7.52, 3.74, 10.476], [4.889, 4.062, 7.371], [9.377, 6.007, 11.171], [2.571, 5.163, 8.072], [4.986, 8.916, 5.843], [1.843, 7.529, 11.316], [1.496, 0.061, 9.156], [0.552, 9.481, 12.343], [0.806, 8.001, 5.351], [0.138, 6.085, 7.016], [6.625, 2.439, 6.22], [5.573, 10.505, 13.462], [7.925, 1.064, 10.74], [8.257, 5.475, 12.256], [9.309, 0.718, 13.098], [8.801, 5.842, 9.658], [3.421, 7.8, 11.199], [2.778, 10.134, 8.236], [0.55, 8.478, 11.121], [1.266, 2.675, 8.126], [3.678, 4.028, 8.438], [6.469, 0.862, 6.741], [4.192, 6.453, 11.61], [4.778, 10.432, 12.052], [7.779, 2.815, 12.824], [7.447, 4.266, 8.001], [7.717, 10.283, 6.684], [4.834, 8.659, 7.45], [3.55, 8.438, 5.157], [6.894, 0.298, 9.731], [1.484, 5.181, 6.846], [7.299, 7.582, 7.434], [2.027, 3.211, 11.525], [7.752, 9.525, 9.167], [0.506, 10.148, 14.888], [5.354, 0.035, 5.816], [3.839, 9.097, 12.063], [2.321, 7.546, 5.779], [0.782, 1.041, 17.114], [7.356, 9.776, 16.371], [3.196, 4.774, 24.557], [5.642, 8.268, 24.605], [7.432, 3.074, 18.941], [5.962, 6.516, 22.793], [7.078, 1.268, 23.073], [2.297, 10.035, 18.769], [3.241, 6.513, 22.597], [7.333, 1.361, 20.926], [-0.355, 6.442, 18.877], [8.495, 10.016, 22.596], [7.079, 4.767, 23.079], [8.449, 8.268, 24.554], [3.195, 1.269, 24.548], [1.83, 8.265, 23.075], [5.637, 1.263, 24.598], [0.84, 4.775, 19.315], [4.588, 8.445, 20.377], [9.942, 4.453, 15.189], [8.716, 10.02, 20.484], [7.416, 6.454, 18.936], [8.443, 1.27, 24.549], [6.867, 6.971, 14.816], [0.787, 8.169, 19.041], [9.743, 6.516, 24.182], [9.851, 1.271, 20.634], [1.83, 4.767, 23.079], [4.495, 10.014, 24.176], [5.96, 3.018, 22.791], [0.715, 10.016, 22.795], [6.066, 4.763, 19.379], [2.143, 3.047, 18.992], [5.641, 4.763, 24.608], [9.908, 4.776, 20.774], [8.489, 3.021, 22.597], [4.492, 6.514, 24.184], [1.827, 1.268, 23.077], [3.24, 3.024, 22.598], [8.781, 6.516, 20.464], [7.082, 8.266, 23.078], [3.498, 2.989, 20.43], [0.711, 6.515, 22.788], [-0.352, 3.102, 18.895], [2.065, 8.285, 20.881], [9.849, 8.279, 20.591], [8.785, 3.03, 20.475], [8.447, 4.774, 24.554], [3.243, 10.014, 22.592], [0.71, 3.016, 22.787], [2.079, 1.248, 20.897], [7.333, 8.159, 20.934], [2.114, 4.779, 20.918], [-0.521, 10.052, 18.833], [0.793, 1.383, 19.093], [5.843, 0.626, 17.318], [9.742, 10.015, 24.184], [3.48, 6.536, 20.427], [0.392, 8.264, 24.604], [0.386, 1.268, 24.606], [4.492, 3.016, 24.183], [4.611, 4.762, 20.787], [0.39, 4.764, 24.605], [7.35, 4.766, 20.945], [3.199, 8.267, 24.547], [3.284, 10.01, 20.512], [9.741, 3.017, 24.181], [6.178, 8.077, 19.2], [4.592, 1.061, 20.336], [6.204, 1.442, 19.182], [5.966, 10.015, 22.785], [8.489, 6.518, 22.596], [8.474, 1.872, 16.061], [4.967, 0.76, 14.521], [9.634, 10.071, 16.614], [7.779, 2.81, 16.027], [2.973, 7.964, 15.265], [9.985, 2.542, 11.422], [7.911, 7.433, 14.971], [5.574, 8.919, 17.381], [2.274, 10.12, 16.429], [4.919, 6.418, 18.938], [3.942, 10.689, 15.042], [6.279, 9.947, 16.997], [0.747, 8.594, 17.082], [7.174, 9.996, 19.182], [2.318, 7.104, 14.825], [7.147, 3.776, 16.016], [5.48, 1.809, 14.816], [1.695, 6.247, 14.368], [2.137, 6.502, 18.964], [4.936, 3.1, 18.939], [1.011, 4.731, 16.875], [0.215, 4.587, 16.033], [8.984, 7.876, 15.127]]}, "notes_on_the_results": {"known_limit": "Where our DFT code holds a lanthanide's 4f shell in the core, it uses pslibrary's PAW files with an added f projector. That projector was set by agreement with VASP, so a repeat in VASP isn't wholly independent. "}, "run_times": ["melt and quench of 2 cells with the learned potential PET-MAD, 64 runs (167 atoms): 2,157 to 5,094 s each on 4 vCPUs (AMD EPYC, Intel Xeon).", "r²SCAN relaxation in our DFT code, 122 runs (167 atoms): 182 to 1,385 s each on 16 vCPUs (AMD EPYC, Intel Xeon).", "HSE06 single point in our DFT code, 4 runs (167 atoms): 470 to 719 s each on 16 vCPUs (AMD EPYC).", "r²SCAN relaxation in our DFT code (167 atoms): 643 s on 16 vCPUs (AMD EPYC)."]}